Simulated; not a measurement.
{"case": "Fe in place of Ga or In at the interface of In₀.₂₅Ga₀.₇₅N on GaN(0001)", "method": "The results below are calculated by density functional theory, and not measured. Each follows the name of its functional. The learned potential PET-MAD relaxed 98 starting structures. From its lowest and displacements of the best, r²SCAN in our DFT code (PAW, 500 eV, Gaussian smearing of 0.1 eV) relaxed 22 to 0.02 eV/Å on a shifted 4×4 k-mesh, and gave the listed sites' values on 10×10. The cell keeps the clean superlattice's size. HSE06, also in our DFT code, ran on the whole cell at r²SCAN's structures. Its value is its difference from r²SCAN on 4×4, added to r²SCAN's. Taking that on 3×3 instead moves the energies and shifts that are given by up to 0.01 eV. Band edges are the bulk crystal's in the same functional, placed in the cell by the potential at its atoms. A site has spin only where a moment is given, but HSE06 also allows it on the others that have no wide gap. Nothing has spin–orbit coupling.", "check_against_measurements": "Eight partition energies, of B, P and As between Si or Ge and SiGe and of Be and Zn at junctions on GaAs and InP, were compared with values worked out from measured concentrations, after scaling to the measured alloy where that differed. r²SCAN had the preferred side right in all eight and missed them by 0.05 eV (root mean square), and HSE06 by 0.07 eV, against 0.12 eV for guessing no preference. Arsenic was tested only against Ge, and the values on Si are means over two ordered alloys, of which that with 25% Ge gave P no preference. No measurement tested the segregation energies to the interface itself, the shifts, the offsets, any interstitial, any other dopant or host, or any other sort of junction.", "numerical_checks": "In 13 cases at such junctions, r²SCAN single points in VASP came within 0.02 eV of our DFT code's for one segregation energy each and any shift, and a finer k-mesh moved those by up to 0.02 eV. A longer search found no lower site for that energy. In eight more, with Li, Na, Cu, Br, Tl, Pb, Sc and Cd, r²SCAN in VASP came within 0.03 eV.", "limits": "This is one ordered interface at 0 K, with one dopant atom in each cell. It has no steps, dislocations, vacancies, clusters or second phases, which can dominate a real sample, and nothing tests whether so much of the dopant would dissolve.", "interface": "Calculated figures here are r²SCAN's, unless another method is named. The cell is a coherent (0001) superlattice of 23 Å of GaN and 24 Å of In₀.₂₅Ga₀.₇₅N, in the wurtzite structure, at r²SCAN's lattice constant of GaN (a = 3.183 Å). The In₀.₂₅Ga₀.₇₅N is compressed by 2.8% in the plane. The In₀.₂₅Ga₀.₇₅N is an ordered stand-in for the random alloy, in which every N has one In and three Ga neighbours. The two interfaces have opposite polarisation charges, and the doped one, in the cell's middle, has the In₀.₂₅Ga₀.₇₅N on the Ga-polar face. In the clean cell no carriers screen those charges, so an electron's energy changes by +0.24 eV/nm upwards through the GaN and by −0.24 through the In₀.₂₅Ga₀.₇₅N. These fields depend on the layers' thicknesses, and a dopant's carriers can screen them. The atoms and the period were relaxed in r²SCAN from the ideal lattice's sites. No intermixed or stepped interface was tried, and there are no dislocations.", "definitions": "The segregation energy is that of the cell with Fe on the lowest site found at the interface, less that with it on the lowest found in one side's interior, both in place of Ga or In. It is negative where the dopant prefers the interface, which reaches from about 3.8 Å under the boundary to 2.7 Å over it. The boundary is the height at which GaN, below, meets In₀.₂₅Ga₀.₇₅N. The energies in sites count from that lowest site at the interface. Every cell is neutral and has one dopant, so in an interior too the dopants form a sheet. Its carriers can pass to the other side, 1 to 2 nm away, so that reference isn't a bulk crystal's at a set Fermi level. The shift is the rise that the dopant gives to the bands of In₀.₂₅Ga₀.₇₅N against those of GaN, from the electrostatic potential at each side's deep atoms, followed along its slope to the boundary. Only one of the cell's two interfaces is doped. An offset is the edge of In₀.₂₅Ga₀.₇₅N less that of GaN. Sites that replace different atoms are compared at the chemical potentials that the crystals GaN and InGa₃N₄ set. It wasn't tried in place of N or as an interstitial, where it may lie lower.", "warnings": ["There is no value at a lower density, so how far the results are from a lone dopant's is untested.", "Some of these results are doubtful; see the notes after them."], "dopant_density_in_1e14_per_cm2": 2.85, "segregation_energy_eV": {"from the interior of GaN": {"r2SCAN": -0.07, "HSE06": -0.05}, "from the interior of In₀.₂₅Ga₀.₇₅N": {"r2SCAN": 0.02, "HSE06": 0.02}}, "band_offset_shift_eV": {"r2SCAN": -0.02, "HSE06": -0.03}, "lowest_site_at_the_interface": {"relaxed_in": "r2SCAN", "place": "the second atomic layer of In₀.₂₅Ga₀.₇₅N", "sort": "in place of Ga", "height_over_the_boundary_A": 1.7, "neighbours": "4 N at 1.93 to 1.98 Å", "replaces_atom": 77, "moment_muB": {"r2SCAN": 5.0}}, "partition_energy_eV": {"inside In₀.₂₅Ga₀.₇₅N less inside GaN": {"r2SCAN": -0.09, "HSE06": -0.07}}, "band_offsets_eV": {"r2SCAN": {"clean": {"valence": 0.21, "conduction": -0.57}, "doped": {"valence": 0.19, "conduction": -0.59}}, "HSE06": {"clean": {"valence": 0.21, "conduction": -0.6}, "doped": {"valence": 0.18, "conduction": -0.63}}}, "sites": [{"relaxed_in": "r2SCAN", "place": "the interior of GaN", "sort": "in place of Ga", "height_over_the_boundary_A": -11.3, "neighbours": "4 N at 1.96 Å", "replaces_atom": 37, "moment_muB": {"r2SCAN": 5.0}, "counts_as_the_interface": false, "energy_eV": {"r2SCAN": 0.07, "HSE06": 0.05}}, {"relaxed_in": "r2SCAN", "place": "the fifth atomic layer of GaN", "sort": "in place of Ga", "height_over_the_boundary_A": -6.2, "neighbours": "4 N at 1.96 Å", "replaces_atom": 55, "moment_muB": {"r2SCAN": 5.0}, "counts_as_the_interface": false, "energy_eV": {"r2SCAN": 0.07}}, {"relaxed_in": "r2SCAN", "place": "the third atomic layer of GaN", "sort": "in place of Ga", "height_over_the_boundary_A": -3.6, "neighbours": "4 N at 1.97 Å", "replaces_atom": 63, "moment_muB": {"r2SCAN": 5.0}, "counts_as_the_interface": true, "energy_eV": {"r2SCAN": 0.06}, "band_offset_shift_eV": {"r2SCAN": -0.02}}, {"relaxed_in": "r2SCAN", "place": "the first atomic layer of GaN", "sort": "in place of Ga", "height_over_the_boundary_A": -1.0, "neighbours": "4 N at 1.94 to 1.97 Å", "replaces_atom": 69, "moment_muB": {"r2SCAN": 5.0}, "counts_as_the_interface": true, "energy_eV": {"r2SCAN": 0.06}, "band_offset_shift_eV": {"r2SCAN": -0.04}}, {"relaxed_in": "r2SCAN", "place": "the first atomic layer of GaN", "sort": "in place of Ga", "height_over_the_boundary_A": -0.9, "neighbours": "4 N at 1.97 to 1.99 Å", "replaces_atom": 71, "moment_muB": {"r2SCAN": 5.0}, "counts_as_the_interface": true, "energy_eV": {"r2SCAN": 0.05, "HSE06": 0.04}, "band_offset_shift_eV": {"r2SCAN": 0.0, "HSE06": -0.01}}, {"relaxed_in": "r2SCAN", "place": "the second atomic layer of In₀.₂₅Ga₀.₇₅N", "sort": "in place of Ga", "height_over_the_boundary_A": 1.7, "neighbours": "4 N at 1.93 to 1.98 Å", "replaces_atom": 77, "moment_muB": {"r2SCAN": 5.0}, "counts_as_the_interface": true, "energy_eV": {"r2SCAN": 0.0, "HSE06": 0.0}, "band_offset_shift_eV": {"r2SCAN": -0.02, "HSE06": -0.03}}, {"relaxed_in": "r2SCAN", "place": "the second atomic layer of In₀.₂₅Ga₀.₇₅N", "sort": "in place of In", "height_over_the_boundary_A": 1.7, "neighbours": "4 N at 1.97 to 1.99 Å", "replaces_atom": 79, "moment_muB": {"r2SCAN": 5.0}, "counts_as_the_interface": true, "energy_eV": {"r2SCAN": 0.06}, "band_offset_shift_eV": {"r2SCAN": 0.1}}, {"relaxed_in": "r2SCAN", "place": "the interior of In₀.₂₅Ga₀.₇₅N", "sort": "in place of Ga", "height_over_the_boundary_A": 12.5, "neighbours": "4 N at 1.94 to 1.96 Å", "replaces_atom": 109, "moment_muB": {"r2SCAN": 5.0}, "counts_as_the_interface": false, "energy_eV": {"r2SCAN": -0.02, "HSE06": -0.02}}], "change_in_an_electrons_potential_energy": {"about": "In r²SCAN, with the dopant on that lowest site: the median over the other atoms in slices of 4 Å, against the deep atoms of GaN.", "height_over_the_boundary_A": [-22, -18, -14, -10, -6, -2, 2, 6, 10, 14, 18, 22], "eV": [-0.01, -0.01, 0.0, 0.0, 0.0, 0.0, -0.01, -0.02, -0.02, -0.02, -0.01, -0.01]}, "structures": {"about": "Cartesian positions in Å, both relaxed in r²SCAN. The doped one has the lowest site at the interface, and began from PET-MAD's relaxed structure. Atoms count from 1.", "cell": [[6.3656, 0.0, 0.0], [-3.1828, 5.5127, 0.0], [0.0, 0.0, 47.6252]], "boundary_z": 23.07, "clean": ["N 0.000 1.827 0.677", "N -1.602 4.600 0.676", "N 3.183 1.838 0.812", "N 1.601 4.600 0.677", "Ga 1.579 0.912 1.369", "Ga 4.786 0.912 1.369", "Ga 0.000 3.675 1.312", "Ga 3.182 3.690 1.369", "N 1.584 0.915 3.312", "N 4.781 0.915 3.312", "N 0.000 3.676 3.276", "N 3.182 3.684 3.312", "Ga 0.000 1.843 3.950", "Ga -1.588 4.592 3.950", "Ga 3.183 1.838 3.939", "Ga 1.587 4.592 3.950", "N 0.000 1.841 5.897", "N -1.589 4.593 5.897", "N 3.182 1.838 5.890", "N 1.588 4.593 5.897", "Ga 1.592 0.920 6.538", "Ga 4.773 0.920 6.538", "Ga -0.001 3.676 6.546", "Ga 3.182 3.675 6.538", "N 1.591 0.919 8.487", "N 4.774 0.919 8.487", "N -0.001 3.676 8.492", "N 3.182 3.676 8.487", "Ga 0.000 1.838 9.133", "Ga -1.593 4.595 9.133", "Ga 3.182 1.838 9.132", "Ga 1.591 4.595 9.133", "N -0.001 1.838 11.081", "N -1.592 4.595 11.081", "N 3.182 1.838 11.080", "N 1.591 4.595 11.081", "Ga 1.591 0.919 11.726", "Ga 4.773 0.919 11.726", "Ga -0.001 3.676 11.726", "Ga 3.182 3.675 11.726", "N 1.591 0.919 13.674", "N 4.773 0.919 13.674", "N -0.001 3.676 13.675", "N 3.182 3.675 13.674", "Ga -0.001 1.837 14.319", "Ga -1.593 4.595 14.319", "Ga 3.182 1.838 14.320", "Ga 1.591 4.595 14.319", "N -0.002 1.837 16.267", "N -1.594 4.595 16.267", "N 3.181 1.838 16.268", "N 1.591 4.595 16.267", "Ga 1.590 0.919 16.914", "Ga 4.772 0.919 16.914", "Ga -0.002 3.676 16.907", "Ga 3.181 3.675 16.914", "N 1.590 0.919 18.863", "N 4.772 0.919 18.864", "N -0.002 3.675 18.853", "N 3.181 3.675 18.863", "Ga -0.002 1.843 19.503", "Ga -1.589 4.592 19.503", "Ga 3.181 1.838 19.513", "Ga 1.585 4.592 19.504", "N -0.002 1.847 21.450", "N -1.586 4.589 21.450", "N 3.181 1.838 21.468", "N 1.581 4.589 21.450", "Ga 1.579 0.913 22.090", "Ga 4.782 0.913 22.090", "Ga -0.002 3.675 22.125", "Ga 3.181 3.687 22.090", "N 1.507 0.871 24.020", "N 4.854 0.871 24.020", "N -0.002 3.675 24.101", "N 3.180 3.769 24.020", "Ga -0.002 1.816 24.722", "Ga -1.612 4.604 24.722", "In 3.181 1.837 24.815", "Ga 1.608 4.604 24.722", "N -0.002 1.739 26.676", "N -1.678 4.642 26.676", "N 3.181 1.837 26.949", "N 1.674 4.642 26.676", "Ga 1.552 0.896 27.436", "Ga 4.810 0.896 27.436", "In -0.002 3.674 27.480", "Ga 3.181 3.719 27.436", "N 1.494 0.863 29.384", "N 4.869 0.863 29.384", "N -0.001 3.674 29.625", "N 3.182 3.785 29.384", "Ga -0.001 1.798 30.142", "Ga -1.627 4.613 30.142", "In 3.182 1.837 30.155", "Ga 1.625 4.613 30.143", "N -0.001 1.730 32.087", "N -1.685 4.647 32.087", "N 3.182 1.837 32.310", "N 1.684 4.647 32.087", "Ga 1.559 0.900 32.838", "Ga 4.805 0.900 32.838", "In -0.001 3.675 32.864", "Ga 3.182 3.711 32.838", "N 1.499 0.866 34.784", "N 4.866 0.866 34.784", "N 0.000 3.675 35.015", "N 3.182 3.782 34.784", "Ga 0.000 1.800 35.537", "Ga -1.625 4.613 35.536", "In 3.183 1.838 35.562", "Ga 1.624 4.613 35.536", "N 0.000 1.731 37.482", "N -1.685 4.648 37.482", "N 3.183 1.838 37.712", "N 1.684 4.648 37.482", "Ga 1.559 0.901 38.235", "Ga 4.806 0.901 38.235", "In 0.000 3.676 38.259", "Ga 3.182 3.713 38.235", "N 1.500 0.867 40.180", "N 4.865 0.867 40.180", "N 0.000 3.676 40.410", "N 3.183 3.781 40.180", "Ga 0.000 1.800 40.930", "Ga -1.625 4.614 40.930", "In 3.183 1.839 40.966", "Ga 1.625 4.614 40.930", "N 0.000 1.730 42.874", "N -1.685 4.649 42.874", "N 3.183 1.838 43.121", "N 1.685 4.649 42.874", "Ga 1.553 0.898 43.634", "Ga 4.812 0.898 43.634", "In 0.000 3.676 43.645", "Ga 3.183 3.720 43.634", "N 1.487 0.859 45.581", "N 4.878 0.859 45.581", "N 0.000 3.676 45.788", "N 3.183 3.797 45.581", "Ga 0.000 1.813 46.339", "Ga -1.613 4.607 46.339", "In 3.183 1.838 46.310", "Ga 1.613 4.607 46.339"], "doped": ["N -0.002 1.822 0.674", "N -1.603 4.596 0.674", "N 3.181 1.834 0.810", "N 1.600 4.596 0.674", "Ga 1.577 0.908 1.366", "Ga 4.785 0.908 1.366", "Ga -0.002 3.671 1.309", "Ga 3.181 3.685 1.366", "N 1.583 0.912 3.309", "N 4.779 0.912 3.309", "N -0.002 3.672 3.273", "N 3.181 3.680 3.309", "Ga -0.002 1.840 3.947", "Ga -1.589 4.589 3.947", "Ga 3.181 1.835 3.935", "Ga 1.586 4.589 3.947", "N -0.001 1.839 5.893", "N -1.590 4.591 5.893", "N 3.181 1.836 5.887", "N 1.587 4.591 5.893", "Ga 1.591 0.918 6.533", "Ga 4.772 0.918 6.533", "Ga -0.001 3.674 6.541", "Ga 3.181 3.673 6.533", "N 1.590 0.918 8.482", "N 4.773 0.918 8.482", "N -0.001 3.675 8.487", "N 3.181 3.675 8.482", "Ga -0.001 1.837 9.127", "Ga -1.593 4.594 9.127", "Ga 3.182 1.837 9.126", "Ga 1.591 4.594 9.127", "N -0.001 1.839 11.075", "N -1.593 4.595 11.075", "N 3.182 1.839 11.074", "N 1.591 4.595 11.075", "Ga 1.591 0.920 11.719", "Ga 4.773 0.920 11.719", "Ga -0.001 3.677 11.719", "Ga 3.182 3.676 11.719", "N 1.591 0.922 13.666", "N 4.773 0.922 13.666", "N -0.001 3.678 13.667", "N 3.182 3.678 13.666", "Ga 0.000 1.840 14.311", "Ga -1.592 4.597 14.310", "Ga 3.182 1.840 14.311", "Ga 1.591 4.597 14.311", "N 0.000 1.841 16.258", "N -1.593 4.599 16.258", "N 3.183 1.842 16.259", "N 1.592 4.599 16.258", "Ga 1.592 0.924 16.905", "Ga 4.774 0.924 16.905", "Ga 0.000 3.680 16.898", "Ga 3.183 3.679 16.904", "N 1.592 0.925 18.853", "N 4.774 0.925 18.854", "N 0.000 3.682 18.842", "N 3.183 3.680 18.852", "Ga 0.001 1.849 19.493", "Ga -1.588 4.597 19.492", "Ga 3.183 1.844 19.503", "Ga 1.588 4.597 19.492", "N 0.001 1.855 21.438", "N -1.585 4.594 21.436", "N 3.183 1.843 21.458", "N 1.586 4.594 21.437", "Ga 1.581 0.918 22.076", "Ga 4.786 0.918 22.076", "Ga 0.001 3.686 22.114", "Ga 3.183 3.692 22.081", "N 1.510 0.874 24.004", "N 4.860 0.874 24.005", "N 0.001 3.709 24.082", "N 3.184 3.773 24.012", "Fe 0.002 1.838 24.733", "Ga -1.611 4.610 24.716", "In 3.184 1.841 24.811", "Ga 1.613 4.611 24.717", "N 0.001 1.729 26.695", "N -1.675 4.639 26.672", "N 3.183 1.832 26.946", "N 1.676 4.639 26.672", "Ga 1.557 0.889 27.443", "Ga 4.810 0.889 27.443", "In 0.001 3.672 27.480", "Ga 3.183 3.715 27.433", "N 1.499 0.853 29.390", "N 4.867 0.853 29.390", "N -0.001 3.666 29.626", "N 3.182 3.778 29.382", "Ga 0.000 1.788 30.141", "Ga -1.626 4.604 30.145", "In 3.183 1.831 30.159", "Ga 1.625 4.603 30.145", "N -0.001 1.721 32.086", "N -1.686 4.638 32.088", "N 3.182 1.829 32.313", "N 1.683 4.638 32.088", "Ga 1.558 0.891 32.838", "Ga 4.805 0.891 32.838", "In -0.001 3.665 32.864", "Ga 3.182 3.703 32.840", "N 1.497 0.857 34.783", "N 4.866 0.857 34.783", "N -0.001 3.667 35.015", "N 3.181 3.774 34.784", "Ga -0.001 1.792 35.536", "Ga -1.626 4.605 35.536", "In 3.182 1.829 35.561", "Ga 1.623 4.605 35.536", "N -0.002 1.722 37.482", "N -1.686 4.640 37.482", "N 3.181 1.830 37.711", "N 1.683 4.640 37.482", "Ga 1.558 0.893 38.234", "Ga 4.805 0.892 38.234", "In -0.002 3.667 38.258", "Ga 3.181 3.704 38.234", "N 1.499 0.859 40.179", "N 4.864 0.859 40.179", "N -0.002 3.668 40.409", "N 3.181 3.773 40.179", "Ga -0.002 1.792 40.929", "Ga -1.626 4.606 40.929", "In 3.181 1.830 40.965", "Ga 1.623 4.606 40.929", "N -0.002 1.723 42.873", "N -1.687 4.642 42.873", "N 3.181 1.831 43.120", "N 1.683 4.642 42.873", "Ga 1.551 0.891 43.632", "Ga 4.810 0.891 43.633", "In -0.002 3.669 43.644", "Ga 3.181 3.713 43.633", "N 1.485 0.853 45.579", "N 4.877 0.853 45.579", "N -0.002 3.670 45.786", "N 3.181 3.790 45.579", "Ga -0.002 1.808 46.337", "Ga -1.615 4.601 46.337", "In 3.181 1.832 46.308", "Ga 1.611 4.601 46.337"]}, "notes_on_the_results": {"warnings": ["In r²SCAN a site in the second atomic layer of In₀.₂₅Ga₀.₇₅N is only 0.06 eV over the interface's lowest and gives a shift of +0.10 eV, so the shift hangs on which is taken.", "The clean cell has a built-in field, so its band edges are followed to the boundary, and in r²SCAN its offsets change by 0.05 eV for each Å by which that is placed differently."]}, "run_times": ["r²SCAN relaxation in our DFT code, 23 runs (144 atoms): 91 to 920 s each on 16 vCPUs (AMD EPYC).", "search of the dopant's sites with the learned potential PET-MAD (144 atoms): 241 s on 16 vCPUs (AMD EPYC).", "r²SCAN single point in our DFT code, 13 runs (4 to 144 atoms): 7 to 634 s each on 16 vCPUs (AMD EPYC).", "r²SCAN single point in our DFT code, 8 runs (144 atoms): 339 to 604 s each on 60 vCPUs (AMD EPYC, Intel Xeon).", "HSE06 single point in our DFT code, 6 runs (144 atoms): 105 to 241 s each on 32 vCPUs (AMD EPYC).", "HSE06 single point in our DFT code, 4 runs (144 atoms): 312 to 447 s each on 60 vCPUs (Intel Xeon).", "r²SCAN band edges of a bulk crystal in our DFT code, 4 runs (4 to 16 atoms): 6 to 20 s each on 16 vCPUs (AMD EPYC).", "HSE06 band edges of a bulk crystal in our DFT code, 2 runs (4 to 16 atoms): 10 to 43 s each on 16 vCPUs (AMD EPYC)."]}